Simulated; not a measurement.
{"step": "C• + NH₃ → C–NH₂ + H", "site": "a dangling bond on C, backed by three Si", "place": "0.8 Å into the 4H-SiC from interface 2, the C face, (000-1), of 4H-SiC under SiO₂", "stack": "SiO₂ on the polar faces of 4H-SiC", "series": ["a molecule that passivates one dangling bond and frees an H atom (at H187, a dangling bond on C, backed by three Si) in a stack of SiO₂ on the polar faces of 4H-SiC, by the molecule", "the step X• + NH₃ → X–NH₂ + H (X is the site's own atom), at the dangling bonds in a stack of SiO₂ on the polar faces of 4H-SiC"], "model": "The clean cell has 282 atoms and is 11.1 × 11.1 Å in the plane. It repeats 15 Å of 4H-SiC and 11 Å of amorphous SiO₂, with no vacuum. In the plane the 4H-SiC has r²SCAN's lattice constant (a = 3.078 Å). The film is one small, fully bonded network of about 2.2 g/cm³, which stands in for the glass. Interface 1 has 11 Si–O bonds to the film, with one C adatom on three Si. Interface 2 has eight C–Si and three C–O bonds to the film. The cell is one of 48 networks that were annealed by switching bonds under a model of springs, with eight H atoms on chosen sorts of site. The learned potential PET-MAD relaxed the lowest, and r²SCAN chose among eight for a low energy, a clean gap, a small field in the channel and a usual density. The cell was aged until 47 anneals and pushes with PET-MAD proposed nothing that r²SCAN put 0.01 eV lower. r²SCAN then relaxed its atoms and its period. A real interface has many local structures, and this is only one.", "method": "Plane-wave PAW DFT in our DFT code, with waves that fade out about a cutoff of 510 eV and end at 561, the one k-point (¼, ¼, ¼) and 0.01 eV of Gaussian smearing. A model of springs sketched routes for this step, with its possible partners and the sides from which they meet. A learned potential followed those, and proposed 2 routes. The meta-GGA r²SCAN took a single point at each one's top, and relaxed the ends of each, with all atoms free in a fixed lattice. It ran a climbing-image nudged elastic band of five inner images on 2 of them, and the one with about the lowest top is given, with a preference for the named bonds and for low ends. The screened hybrid HSE06 then relaxed that route's ends and band again. The values in the double range-separated hybrid HISS and the long-range corrected hybrid LC-ωPBE are single points on HSE06's structures. The values in r²SCAN+rVV10 and the GGA RPBE are single points on r²SCAN's structures. The periodic images of each stage's fitted dipole are removed by this study's own model of layered dielectrics. Every functional's start, top and end were solved with a search for lower electronic states. This is one step at one site of one model, and another mechanism can be lower. The energies have no vibrations, tunnelling or temperature.", "known_errors": "Against 10 measured activation energies of H₂'s reaction with dangling bonds and of the H's loss, with zero-point terms, HSE06 was 0.35 eV off on average (16% of their size). That missed our marks, but beat predicting no change between like cases. The others' mean misses were: HISS 0.36 eV (17%), r²SCAN 0.39 eV (18%). At the Si and Ge of a channel, its barriers counted from H₂ in the gas were on average 0.33 eV too low (21%), and its energies to free an H atom 0.48 eV too high (18%). Some of the measured barriers count from H₂ dissolved in the oxide, which could move that first error by 0.1 eV (6%) either way. Those are all in Si, SiGe, SiC or SiO₂, and no other material's, passivant's or step's energy was checked. In 162 cases drawn at random, a wider search from another seed found a top over 0.1 eV lower in r²SCAN for 11, by up to 1.05 eV (65% of its barrier). In 124 cases, VASP's r²SCAN barrier on the same structures differed by 0.01 eV on average (0.9%). A site alone was relaxed once from the clean stack's structure, with no search for lower forms. ", "conventions": "The reaction energy is the end's less the start's. Each is this route's own local minimum, with the reactants or the products side by side, and their lowest form can lie well under it. Atoms keep their numbers in the clean stack, but for added ones and the site's own H, which follow those, and z runs across the layers. Each near atom is given in one periodic image, so a bond may cross the cell's edge. An IAO charge is an atom's charge in our DFT code's intrinsic atomic orbitals.", "bonds_in_HSE06": {"broken": ["N283–H286"], "formed": ["C2–N283"]}, "barrier_eV": {"HSE06": 1.88, "HISS": 2.07, "LC-ωPBE": 2.03, "r²SCAN": 1.87, "r²SCAN+rVV10": 1.84, "RPBE": 1.72}, "reverse_barrier_eV": {"HSE06": 0.82, "HISS": 1.0, "LC-ωPBE": 1.09, "r²SCAN": 0.7, "r²SCAN+rVV10": 0.71, "RPBE": 0.67}, "reaction_energy_eV": {"HSE06": 1.06, "HISS": 1.07, "LC-ωPBE": 0.94, "r²SCAN": 1.17, "r²SCAN+rVV10": 1.13, "RPBE": 1.05}, "eV over the neutral dangling bond alone and NH₃ in the gas": {"start": {"HSE06": 1.09, "HISS": 1.03, "LC-ωPBE": 1.11, "r²SCAN": 0.84, "r²SCAN+rVV10": 0.54, "RPBE": 1.78}, "top": {"HSE06": 2.97, "HISS": 3.1, "LC-ωPBE": 3.13, "r²SCAN": 2.71, "r²SCAN+rVV10": 2.38, "RPBE": 3.5}, "end": {"HSE06": 2.15, "HISS": 2.1, "LC-ωPBE": 2.05, "r²SCAN": 2.01, "r²SCAN+rVV10": 1.67, "RPBE": 2.83}}, "agreement_of_the_functionals": {"spread_of_the_barrier": "0.35 eV, or 19% of HSE06's barrier", "all_give_the_reaction_energy_one_sign": true}, "paths": {"HSE06": {"distance_along_it_angstrom": [0.0, 1.0, 1.73, 2.72, 3.44, 4.34, 5.1], "uncorrected_energy_eV": [0.0, 1.88, 1.47, 1.19, 1.1, 1.08, 1.06], "lengths_angstrom": {"C2–N283": [2.3, 1.56, 1.48, 1.48, 1.48, 1.48, 1.48], "N283–H286": [1.0, 1.47, 2.24, 3.09, 3.74, 3.96, 4.1]}}, "r²SCAN": {"distance_along_it_angstrom": [0.0, 0.65, 1.18, 2.04, 3.05, 4.26, 4.86], "uncorrected_energy_eV": [0.0, 0.14, 1.87, 1.46, 1.24, 1.18, 1.17], "lengths_angstrom": {"C2–N283": [2.33, 2.21, 1.59, 1.49, 1.49, 1.49, 1.49], "N283–H286": [1.0, 1.0, 1.5, 2.38, 3.28, 3.88, 4.09]}}}, "hydrogen's_vibrations_in_r²SCAN": {"moving_atoms_with_all_others_held": ["H286"], "harmonic_modes_per_cm": {"start": [782, 1201, 3521], "top": ["1045i", 764, 992], "end": [160, 243, 331]}, "zero_point_energy_to_add_eV": {"barrier": {"H": -0.232, "D": -0.164}, "reverse_barrier": {"H": 0.063, "D": 0.045}, "reaction_energy": {"H": -0.296, "D": -0.209}}}, "rates": {"about": "Estimates as (kT/h) exp(−barrier/kT), with any zero-point term above, and with no entropy or tunnelling. They are for atoms that already lie as at that end, so the supply of a reactant isn't in them. A barrier under 0.15 eV has none, nor has a path with no top between its ends, or an end that is held or that lies over a dip. The isotope ratio is from the harmonic partition functions of the modes above. An error of 0.1 eV is a factor of 18 at 125 °C, and of 6 at 400 °C.", "forward at 125 °C": {"log10_per_second": {"HSE06": -7.9, "HISS": -10.3, "LC-ωPBE": -9.8, "r²SCAN": -7.8, "r²SCAN+rVV10": -7.4, "RPBE": -5.9}, "spread_in_decades": 4.4, "rate_over_that_with_D_for_every_moving_H": 7.1}, "forward at 400 °C": {"log10_per_second": {"HSE06": 0.8, "HISS": -0.6, "LC-ωPBE": -0.3, "r²SCAN": 0.9, "r²SCAN+rVV10": 1.1, "RPBE": 2.0}, "spread_in_decades": 2.6, "rate_over_that_with_D_for_every_moving_H": 3.1}, "reverse at 125 °C": {"log10_per_second": {"HSE06": 1.7, "HISS": -0.5, "LC-ωPBE": -1.7, "r²SCAN": 3.3, "r²SCAN+rVV10": 3.1, "RPBE": 3.6}, "spread_in_decades": 5.3, "rate_over_that_with_D_for_every_moving_H": 1.0}, "reverse at 400 °C": {"log10_per_second": {"HSE06": 6.5, "HISS": 5.2, "LC-ωPBE": 4.5, "r²SCAN": 7.4, "r²SCAN+rVV10": 7.4, "RPBE": 7.7}, "spread_in_decades": 3.2, "rate_over_that_with_D_for_every_moving_H": 1.2}}, "electrons_in_HSE06": {"gap of 4H-SiC, eV": 3.13, "start": {"iao_charges": {"N283": -0.7, "H284": 0.29, "H285": 0.3, "H286": 0.3, "C2": -0.91}, "hirshfeld_spins": {"C2": 0.44, "N283": 0.26}, "localised orbitals over the valence edge of 4H-SiC": [{"eV": 1.36, "spin": "up", "filling": 1.0, "largest_shares": {"C2": 0.44, "N283": 0.2}}, {"eV": 3.67, "spin": "down", "filling": 0.0, "largest_shares": {"C2": 0.24, "N283": 0.12, "Si16": 0.04}}]}, "top": {"iao_charges": {"N283": -0.56, "H284": 0.3, "H285": 0.3, "H286": -0.01, "C2": -0.71}, "hirshfeld_spins": {"H286": 0.37, "N283": 0.13, "C2": 0.07}, "localised orbitals over the valence edge of 4H-SiC": [{"eV": 2.99, "spin": "up", "filling": 1.0, "largest_shares": {"H286": 0.41, "N283": 0.14, "C2": 0.09}}]}, "end": {"iao_charges": {"N283": -0.64, "H284": 0.29, "H285": 0.3, "H286": 0.01, "C2": -0.67}, "hirshfeld_spins": {"H286": 0.82}, "localised orbitals over the valence edge of 4H-SiC": [{"eV": 0.13, "spin": "up", "filling": 1.0, "largest_shares": {"N283": 0.25, "C2": 0.14, "Si19": 0.04, "H284": 0.04}}, {"eV": 0.13, "spin": "down", "filling": 1.0, "largest_shares": {"N283": 0.25, "C2": 0.14, "Si19": 0.04, "H284": 0.04}}]}}, "ends_in_HSE06": {"start": [{"atom": "N283", "bonds_angstrom": {"H286": 1.003, "H284": 1.006, "H285": 1.008}, "bond_angles_degrees": [107.9, 108.7, 111.6]}, {"atom": "H284", "bonds_angstrom": {"N283": 1.006}}, {"atom": "H285", "bonds_angstrom": {"N283": 1.008}}, {"atom": "H286", "bonds_angstrom": {"N283": 1.003}}, {"atom": "C2", "bonds_angstrom": {"Si17": 1.822, "Si16": 1.823, "Si19": 1.827}, "bond_angles_degrees": [112.2, 115.5, 116.7]}], "end": [{"atom": "N283", "bonds_angstrom": {"H285": 1.005, "H284": 1.01, "C2": 1.478}, "bond_angles_degrees": [107.6, 112.6, 116.9]}, {"atom": "H284", "bonds_angstrom": {"N283": 1.01}}, {"atom": "H285", "bonds_angstrom": {"N283": 1.005}}, {"atom": "H286", "bonds_angstrom": {}}, {"atom": "C2", "bonds_angstrom": {"N283": 1.478, "Si17": 1.869, "Si19": 1.881, "Si16": 1.895}, "bond_angles_degrees": [98.3, 106.9, 107.1, 111.0, 112.7, 120.8]}]}, "near_atoms_in_HSE06_angstrom": {"start": {"H286": [0.0, -0.1, 0.17], "N283": [-0.81, 0.09, 0.73], "H285": [-1.59, -0.43, 0.34], "H284": [-1.04, 1.07, 0.72], "O266": [1.0, -1.82, 0.41], "O260": [-1.41, 1.15, -1.56], "O255": [2.18, 0.46, 0.32], "O275": [0.75, 2.33, -0.48], "Si212": [-0.14, 2.14, -1.83], "Si213": [2.33, -1.03, 0.86], "Si195": [1.84, 1.97, 0.69], "C2": [-0.74, -0.23, 3.01], "Si206": [0.12, -3.02, 1.02], "O251": [-1.39, -2.95, 0.44], "Si19": [0.98, 0.29, 3.33], "O246": [-3.29, -1.24, 0.4], "O256": [-1.98, 2.54, 1.41], "C7": [1.41, 2.04, 2.59], "O269": [-1.27, -0.16, -3.77], "Si198": [-2.88, -2.69, 1.01], "Si16": [-1.17, -1.94, 3.48], "Si17": [-2.02, 0.97, 3.49], "C11": [0.11, -3.13, 2.85], "C3": [-1.68, 2.7, 2.83], "Si201": [-4.17, -0.1, 1.18], "Si214": [-3.38, 2.69, 0.58], "C13": [-3.72, 0.45, 2.89], "O239": [1.13, -3.59, -3.75], "C34": [1.0, 0.31, 5.27], "C31": [-1.17, -1.94, 5.37], "C32": [-2.03, 1.02, 5.37]}, "top, those over 0.1 Å from the start": {"H286": [0.0, 0.0, 0.0], "N283": [-0.75, 0.05, 1.26], "H285": [-1.47, -0.52, 0.82], "H284": [-1.07, 1.01, 1.11], "O260": [-1.47, 1.09, -1.45], "O255": [2.32, 0.49, 0.34], "Si212": [-0.16, 2.04, -1.73], "C2": [-0.74, -0.18, 2.8]}, "end, those over 0.1 Å from the start": {"H286": [-0.37, -2.11, -2.04], "N283": [-0.63, 0.12, 1.39], "H285": [-0.92, -0.61, 0.75], "H284": [-1.12, 0.96, 1.12], "O260": [-1.4, 1.01, -1.44], "O255": [2.29, 0.48, 0.3], "Si212": [-0.16, 2.04, -1.75], "C2": [-0.75, -0.17, 2.83]}}, "other_routes_in_r²SCAN": ["Its top lies 0.09 eV over the given one's."], "run_times": ["r²SCAN relaxation in our DFT code (282 atoms): 48 s on 16 vCPUs (AMD EPYC).", "r²SCAN single point with a search for lower states in our DFT code, 5 runs (281 to 285 atoms): 100 to 214 s each on 16 vCPUs (AMD EPYC).", "sketches of the reaction's routes from a model of springs: 5 s on 2 vCPUs (AMD EPYC).", "searches for saddles and their ends with a learned potential, and not DFT (285 atoms): 37 s on one shared H100.", "r²SCAN single point in our DFT code, 2 runs (285 atoms): 90 to 98 s each on 16 vCPUs (AMD EPYC, AMD EPYC 9755).", "r²SCAN relaxation of a reaction's end in our DFT code, 5 runs (281 to 285 atoms): 131 to 348 s each on 16 vCPUs (AMD EPYC, Intel Xeon).", "r²SCAN elastic band in our DFT code, 2 runs (285 atoms): 1,846 to 1,950 s each on 16 vCPUs (Intel Xeon).", "HSE06 relaxation in our DFT code (282 atoms): 221 s on 16 vCPUs (AMD EPYC).", "HSE06 single point with a search for lower states in our DFT code, 2 runs (281 to 282 atoms): 29 to 31 s each on one H200.", "HSE06 relaxation of a reaction's end in our DFT code, 2 runs (285 atoms): 710 to 910 s each on 16 vCPUs (AMD EPYC, AMD EPYC 9755).", "HSE06 elastic band in our DFT code (285 atoms): 5,875 s on 32 vCPUs (Intel Xeon).", "HSE06 single point with a search for lower states in our DFT code, 3 runs (285 atoms): 35 s each on one H100.", "HSE06 relaxation of a reaction's end in our DFT code (281 atoms): 17 s on one H200.", "HISS single point with a search for lower states in our DFT code, 3 runs (285 atoms): 46 to 48 s each on one H100.", "HISS single point with a search for lower states in our DFT code, 2 runs (281 to 282 atoms): 43 to 53 s each on one H200.", "RPBE single point with a search for lower states in our DFT code, 5 runs (281 to 285 atoms): 92 to 300 s each on 16 vCPUs (AMD EPYC, Intel Xeon).", "r²SCAN+rVV10 single point with a search for lower states in our DFT code, 5 runs (281 to 285 atoms): 80 to 552 s each on 16 vCPUs (AMD EPYC, Intel Xeon).", "LC-ωPBE single point with a search for lower states in our DFT code, 3 runs (285 atoms): 63 to 78 s each on one H100.", "LC-ωPBE single point with a search for lower states in our DFT code, 2 runs (281 to 282 atoms): 65 to 68 s each on one H200.", "r²SCAN displacements of hydrogen in our DFT code, 3 runs (285 atoms): 277 to 634 s each on 16 vCPUs (AMD EPYC, Intel Xeon)."]}